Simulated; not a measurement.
{"formula": "C2H18CoN2O12S2", "space_group": "P-1", "property": "magnetic ground state among collinear orders", "method": {"name": "r²SCAN+U+rVV10 (U = 2.3 eV on Co)", "program": "dft", "known_error": "On oxides and halides with a U in our tests, it told rightly whether a magnet has a net moment or is an antiferromagnet in 158 of 184, missed measured ordered moments by 0.3 μB on average, and gave an order to 10 of 11 that really have none. Its competing phases and elements may have used any of our builds. Put on one zero, their energies agreed within 0.13 meV per atom in nine of ten, but about one magnetic run in fifty ended in another state."}, "notes": ["The moments are spins alone, and a site's is that within a sphere whose radius is about 0.4 of its atom's shortest bond.", "In our tests on oxides, the gap in r²SCAN with a U missed measured ones by 0.5 eV on average, and was about as often too wide as too narrow."], "caution": "Some of these results are doubtful; see the notes after them.", "structure": {"cell": {"a": 6.762, "b": 6.949, "c": 7.18, "alpha": 75.03, "beta": 71.01, "gamma": 79.16}, "sites": [["N", "2i", 0.3173, 0.4927, 0.7602], ["H", "2i", 0.0455, 0.7551, 0.3485], ["H", "2i", 0.1641, 0.6253, 0.1867], ["H", "2i", 0.1964, 0.5934, 0.7204], ["H", "2i", 0.2461, 0.9562, 0.6277], ["H", "2i", 0.2543, 0.3755, 0.8752], ["H", "2i", 0.365, 0.3318, 0.5373], ["H", "2i", 0.4032, 0.9461, 0.7466], ["H", "2i", 0.4028, 0.5632, 0.8125], ["H", "2i", 0.4175, 0.6912, 0.3695], ["Co", "1a", 0, 0, 0], ["C", "2i", 0.4569, 0.4136, 0.584], ["S", "2i", 0.2054, 0.2181, 0.2537], ["O", "2i", 0.0036, 0.7419, 0.6026], ["O", "2i", 0.0687, 0.7483, 0.2079], ["O", "2i", 0.1758, 0.1767, 0.0707], ["O", "2i", 0.2583, 0.9231, 0.7648], ["O", "2i", 0.3206, 0.3973, 0.1855], ["O", "2i", 0.3282, 0.0449, 0.3489]], "relaxed_in": "r²SCAN+U+rVV10 (U = 2.3 eV on Co)", "starting_structure": "a measured one from the Crystallography Open Database"}, "values": {"magnetic_order": "ferromagnetic", "kind_of_order_is_decided_in_this_method": false, "net_moment_μB_per_formula_unit": 3.0, "magnetisation_T": 0.11, "site_moments_μB": {"Co": 2.65}, "list_of_orders": [{"order": "spins opposed in all of the Co–Co pairs at 6.76 Å, all at 6.95 Å and all at 7.18 Å", "energy_meV_per_magnetic_atom": -0.1}, {"order": "spins opposed in none of the Co–Co pairs at 6.76 Å, all at 6.95 Å and all at 7.18 Å", "energy_meV_per_magnetic_atom": -0.1}, {"order": "spins opposed in none of the Co–Co pairs at 6.76 Å, all at 6.95 Å and none at 7.18 Å", "energy_meV_per_magnetic_atom": 0.0}, {"order": "spins opposed in all of the Co–Co pairs at 6.76 Å, all at 6.95 Å and none at 7.18 Å", "energy_meV_per_magnetic_atom": 0.0}, {"order": "parallel spins", "energy_meV_per_magnetic_atom": 0}]}, "ground_state": {"method": "r²SCAN+U+rVV10", "program": "dft", "energy_above_hull_meV_per_atom": 50}, "notes_on_the_results": {"notes": ["By their coarse meshes of k-points, the list's energies can be several meV off.", "The lowest orders that were compared lie within 1 meV per magnetic atom of each other, so in this method the crystal would order only below about 10 K, if at all, unless other pairs of spins couple more strongly.", "The magnetic order is undecided, since the lowest states are too close to rank with confidence. One of them has opposed spins and no net moment, and the values are for another.", "No state is clearly lower than this one, of those found from nine collinear starts. The list's distances and energies, per Co, are from rougher runs with fewer k-points, on the structure relaxed from parallel spins. With the full k-points, and relaxed only where that promised a gain, the best other state lies 0.1 meV per Co lower. That is so slight that parallel spins are shown by convention. The list leaves out further states, from 0.0 up.", "The electrons with a U may settle in several states, and this is the lowest that a search found in this cell."]}}